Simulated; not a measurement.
{"series": "Responses to fields and strains: AlN with 12 X on cation sites, in a cell of 48 formula units, with the dopants confined to every second basal plane, stress-free", "what_changes": "the element X", "about": "These values are gathered from the members' own records, and the series may have further members that aren't given here. A pair of members is compared in the methods that have both. The methods disagree on it if two put it in opposite orders, each by more than any stated margin, and it's otherwise too close to tell if one is within that margin. Signs are counted likewise. A percentage is null where the mean size is within the margin. Agreement between methods doesn't show that they're right.", "quantities": [{"quantity": "the wurtzite phase's static permittivity along c", "methods_and_checks": ["DFT, for one domain at 0 K, from structures that the learned potential PET-MAD proposed. Each functional has its own relaxations. Against measurements, the static permittivity of stress-free cells in r²SCAN+rVV10 had errors of −35 to +15% (9 values) in AlN and its alloys."], "members": [{"member": "Sc", "r²SCAN+rVV10": 10.96, "r²SCAN": 10.99, "PBEsol": 11.81, "LDA": 11.57, "HSE06": 10.86}, {"member": "B", "r²SCAN+rVV10": 9.6, "r²SCAN": 9.63, "PBEsol": 10.22, "LDA": 9.94, "HSE06": 9.51}, {"member": "Y", "r²SCAN+rVV10": 10.49, "r²SCAN": 10.54, "PBEsol": 11.27, "LDA": 11.01, "HSE06": 10.44}, {"member": "La", "r²SCAN+rVV10": 12.66, "r²SCAN": 12.8, "PBEsol": 13.46, "LDA": 13.21, "HSE06": 12.33}, {"member": "In", "r²SCAN+rVV10": 9.74, "r²SCAN": 9.78, "PBEsol": 10.43, "LDA": 10.1, "HSE06": 9.6}], "agreement": {"margin": 0.05, "all methods": {"on_each_member's_sign": {"agree": 5, "disagree": 0}, "on_each_pair's_order": {"agree": 10, "disagree": 0}}, "r²SCAN against r²SCAN+rVV10": {"on_each_member's_sign": {"agree": 5, "disagree": 0}, "on_each_pair's_order": {"agree": 10, "disagree": 0}, "mean_difference": 0.058, "mean_absolute_difference_as_percent_of_the_mean_size": 0.5, "mean_absolute_difference_in_changes_between_members_as_percent_of_their_mean_size": 3.3}, "PBEsol against r²SCAN+rVV10": {"on_each_member's_sign": {"agree": 5, "disagree": 0}, "on_each_pair's_order": {"agree": 10, "disagree": 0}, "mean_difference": 0.748, "mean_absolute_difference_as_percent_of_the_mean_size": 7.0, "mean_absolute_difference_in_changes_between_members_as_percent_of_their_mean_size": 7.8}, "LDA against r²SCAN+rVV10": {"on_each_member's_sign": {"agree": 5, "disagree": 0}, "on_each_pair's_order": {"agree": 10, "disagree": 0}, "mean_difference": 0.476, "mean_absolute_difference_as_percent_of_the_mean_size": 4.5, "mean_absolute_difference_in_changes_between_members_as_percent_of_their_mean_size": 9.9}, "HSE06 against r²SCAN+rVV10": {"on_each_member's_sign": {"agree": 5, "disagree": 0}, "on_each_pair's_order": {"agree": 10, "disagree": 0}, "mean_difference": -0.142, "mean_absolute_difference_as_percent_of_the_mean_size": 1.3, "mean_absolute_difference_in_changes_between_members_as_percent_of_their_mean_size": 8.3}}}, {"quantity": "the wurtzite phase's e33, in C/m²", "methods_and_checks": ["DFT, for one domain at 0 K, from structures that the learned potential PET-MAD proposed. Each functional has its own relaxations. Against measurements, the constants e of stress-free cells in r²SCAN+rVV10 had errors of −13 to +24% (14 values) in AlN and its alloys."], "members": [{"member": "Sc", "r²SCAN+rVV10": 1.87, "r²SCAN": 1.8, "PBEsol": 1.98, "LDA": 2.07, "HSE06": 1.89}, {"member": "B", "r²SCAN+rVV10": 1.51, "r²SCAN": 1.48, "PBEsol": 1.61, "LDA": 1.65, "HSE06": 1.56}, {"member": "Y", "r²SCAN+rVV10": 1.44, "r²SCAN": 1.39, "PBEsol": 1.55, "LDA": 1.61, "HSE06": 1.47}, {"member": "La", "r²SCAN+rVV10": 0.68, "r²SCAN": 0.59, "PBEsol": 0.89, "LDA": 0.93, "HSE06": 0.7}, {"member": "In", "r²SCAN+rVV10": 1.19, "r²SCAN": 1.14, "PBEsol": 1.21, "LDA": 1.26, "HSE06": 1.19}], "agreement": {"margin": 0.015, "all methods": {"on_each_member's_sign": {"agree": 5, "disagree": 0}, "on_each_pair's_order": {"agree": 10, "disagree": 0}}, "r²SCAN against r²SCAN+rVV10": {"on_each_member's_sign": {"agree": 5, "disagree": 0}, "on_each_pair's_order": {"agree": 10, "disagree": 0}, "mean_difference": -0.058, "mean_absolute_difference_as_percent_of_the_mean_size": 4.3, "mean_absolute_difference_in_changes_between_members_as_percent_of_their_mean_size": 5.2}, "PBEsol against r²SCAN+rVV10": {"on_each_member's_sign": {"agree": 5, "disagree": 0}, "on_each_pair's_order": {"agree": 10, "disagree": 0}, "mean_difference": 0.11, "mean_absolute_difference_as_percent_of_the_mean_size": 8.2, "mean_absolute_difference_in_changes_between_members_as_percent_of_their_mean_size": 14.4}, "LDA against r²SCAN+rVV10": {"on_each_member's_sign": {"agree": 5, "disagree": 0}, "on_each_pair's_order": {"agree": 10, "disagree": 0}, "mean_difference": 0.166, "mean_absolute_difference_as_percent_of_the_mean_size": 12.4, "mean_absolute_difference_in_changes_between_members_as_percent_of_their_mean_size": 15.6}, "HSE06 against r²SCAN+rVV10": {"on_each_member's_sign": {"agree": 5, "disagree": 0}, "on_each_pair's_order": {"agree": 10, "disagree": 0}, "mean_difference": 0.024, "mean_absolute_difference_as_percent_of_the_mean_size": 1.8, "mean_absolute_difference_in_changes_between_members_as_percent_of_their_mean_size": 4.1}}}, {"quantity": "the wurtzite phase's d33 with its plane clamped, in pm/V", "methods_and_checks": ["DFT, for one domain at 0 K, from structures that the learned potential PET-MAD proposed. Each functional has its own relaxations. Against measurements, the constants d of stress-free cells in r²SCAN+rVV10 had errors of −22 to +28% (9 values) in AlN and its alloys."], "members": [{"member": "Sc", "r²SCAN+rVV10": 6.88, "r²SCAN": 6.62, "PBEsol": 8.04, "LDA": 8.17, "HSE06": 7.03}, {"member": "B", "r²SCAN+rVV10": 3.52, "r²SCAN": 3.45, "PBEsol": 3.99, "LDA": 3.9, "HSE06": 3.65}, {"member": "Y", "r²SCAN+rVV10": 5.19, "r²SCAN": 5.02, "PBEsol": 6.12, "LDA": 6.05, "HSE06": 5.41}, {"member": "La", "r²SCAN+rVV10": 2.47, "r²SCAN": 2.18, "PBEsol": 3.45, "LDA": 3.44, "HSE06": 2.55}, {"member": "In", "r²SCAN+rVV10": 3.3, "r²SCAN": 3.19, "PBEsol": 3.59, "LDA": 3.55, "HSE06": 3.31}], "agreement": {"margin": 0.05, "all methods": {"on_each_member's_sign": {"agree": 5, "disagree": 0}, "on_each_pair's_order": {"agree": 10, "disagree": 0}}, "r²SCAN against r²SCAN+rVV10": {"on_each_member's_sign": {"agree": 5, "disagree": 0}, "on_each_pair's_order": {"agree": 10, "disagree": 0}, "mean_difference": -0.18, "mean_absolute_difference_as_percent_of_the_mean_size": 4.2, "mean_absolute_difference_in_changes_between_members_as_percent_of_their_mean_size": 5.5}, "PBEsol against r²SCAN+rVV10": {"on_each_member's_sign": {"agree": 5, "disagree": 0}, "on_each_pair's_order": {"agree": 10, "disagree": 0}, "mean_difference": 0.766, "mean_absolute_difference_as_percent_of_the_mean_size": 17.9, "mean_absolute_difference_in_changes_between_members_as_percent_of_their_mean_size": 21.0}, "LDA against r²SCAN+rVV10": {"on_each_member's_sign": {"agree": 5, "disagree": 0}, "on_each_pair's_order": {"agree": 10, "disagree": 0}, "mean_difference": 0.75, "mean_absolute_difference_as_percent_of_the_mean_size": 17.6, "mean_absolute_difference_in_changes_between_members_as_percent_of_their_mean_size": 24.9}, "HSE06 against r²SCAN+rVV10": {"on_each_member's_sign": {"agree": 5, "disagree": 0}, "on_each_pair's_order": {"agree": 10, "disagree": 0}, "mean_difference": 0.118, "mean_absolute_difference_as_percent_of_the_mean_size": 2.8, "mean_absolute_difference_in_changes_between_members_as_percent_of_their_mean_size": 4.6}}}, {"quantity": "the wurtzite phase's thickness coupling kt², in %", "methods_and_checks": ["DFT, for one domain at 0 K, from structures that the learned potential PET-MAD proposed. Each functional has its own relaxations. Against measurements, the coupling of stress-free cells in r²SCAN+rVV10 had errors of −4 to +94% (7 values) in AlN and its alloys."], "members": [{"member": "Sc", "r²SCAN+rVV10": 11.7, "r²SCAN": 10.9, "PBEsol": 13.2, "LDA": 14.2, "HSE06": 12.1}, {"member": "B", "r²SCAN+rVV10": 5.9, "r²SCAN": 5.6, "PBEsol": 6.6, "LDA": 6.8, "HSE06": 6.3}, {"member": "Y", "r²SCAN+rVV10": 7.4, "r²SCAN": 6.9, "PBEsol": 8.7, "LDA": 9.1, "HSE06": 7.9}, {"member": "La", "r²SCAN+rVV10": 1.5, "r²SCAN": 1.1, "PBEsol": 2.5, "LDA": 2.7, "HSE06": 1.6}, {"member": "In", "r²SCAN+rVV10": 4.3, "r²SCAN": 4.0, "PBEsol": 4.5, "LDA": 4.8, "HSE06": 4.4}], "agreement": {"margin": 0.15, "all methods": {"on_each_member's_sign": {"agree": 5, "disagree": 0}, "on_each_pair's_order": {"agree": 10, "disagree": 0}}, "r²SCAN against r²SCAN+rVV10": {"on_each_member's_sign": {"agree": 5, "disagree": 0}, "on_each_pair's_order": {"agree": 10, "disagree": 0}, "mean_difference": -0.46, "mean_absolute_difference_as_percent_of_the_mean_size": 7.5, "mean_absolute_difference_in_changes_between_members_as_percent_of_their_mean_size": 5.1}, "PBEsol against r²SCAN+rVV10": {"on_each_member's_sign": {"agree": 5, "disagree": 0}, "on_each_pair's_order": {"agree": 10, "disagree": 0}, "mean_difference": 0.94, "mean_absolute_difference_as_percent_of_the_mean_size": 15.3, "mean_absolute_difference_in_changes_between_members_as_percent_of_their_mean_size": 13.6}, "LDA against r²SCAN+rVV10": {"on_each_member's_sign": {"agree": 5, "disagree": 0}, "on_each_pair's_order": {"agree": 10, "disagree": 0}, "mean_difference": 1.36, "mean_absolute_difference_as_percent_of_the_mean_size": 22.1, "mean_absolute_difference_in_changes_between_members_as_percent_of_their_mean_size": 20.4}, "HSE06 against r²SCAN+rVV10": {"on_each_member's_sign": {"agree": 5, "disagree": 0}, "on_each_pair's_order": {"agree": 10, "disagree": 0}, "mean_difference": 0.3, "mean_absolute_difference_as_percent_of_the_mean_size": 4.9, "mean_absolute_difference_in_changes_between_members_as_percent_of_their_mean_size": 4.7}}}, {"quantity": "the wurtzite phase's C33, in GPa", "methods_and_checks": ["DFT, for one domain at 0 K, from structures that the learned potential PET-MAD proposed. Each functional has its own relaxations. Against measurements, the stiffness of stress-free cells in r²SCAN+rVV10 had errors of −16 to +14% (19 values) in AlN and its alloys."], "members": [{"member": "Sc", "r²SCAN+rVV10": 271.0, "r²SCAN": 272.0, "PBEsol": 246.0, "LDA": 254.0, "HSE06": 268.0}, {"member": "B", "r²SCAN+rVV10": 431.0, "r²SCAN": 429.0, "PBEsol": 403.0, "LDA": 423.0, "HSE06": 429.0}, {"member": "Y", "r²SCAN+rVV10": 277.0, "r²SCAN": 276.0, "PBEsol": 254.0, "LDA": 266.0, "HSE06": 273.0}, {"member": "La", "r²SCAN+rVV10": 275.0, "r²SCAN": 271.0, "PBEsol": 259.0, "LDA": 271.0, "HSE06": 274.0}, {"member": "In", "r²SCAN+rVV10": 360.0, "r²SCAN": 357.0, "PBEsol": 337.0, "LDA": 356.0, "HSE06": 359.0}], "agreement": {"margin": 1.5, "all methods": {"on_each_member's_sign": {"agree": 5, "disagree": 0}, "on_each_pair's_order": {"agree": 8, "disagree": 1, "too_close_to_tell": 1}}, "r²SCAN against r²SCAN+rVV10": {"on_each_member's_sign": {"agree": 5, "disagree": 0}, "on_each_pair's_order": {"agree": 9, "disagree": 0, "too_close_to_tell": 1}, "mean_difference": -1.8, "mean_absolute_difference_as_percent_of_the_mean_size": 0.7, "mean_absolute_difference_in_changes_between_members_as_percent_of_their_mean_size": 3.0}, "PBEsol against r²SCAN+rVV10": {"on_each_member's_sign": {"agree": 5, "disagree": 0}, "on_each_pair's_order": {"agree": 9, "disagree": 1}, "mean_difference": -23.0, "mean_absolute_difference_as_percent_of_the_mean_size": 7.1, "mean_absolute_difference_in_changes_between_members_as_percent_of_their_mean_size": 6.4}, "LDA against r²SCAN+rVV10": {"on_each_member's_sign": {"agree": 5, "disagree": 0}, "on_each_pair's_order": {"agree": 9, "disagree": 1}, "mean_difference": -8.8, "mean_absolute_difference_as_percent_of_the_mean_size": 2.7, "mean_absolute_difference_in_changes_between_members_as_percent_of_their_mean_size": 8.1}, "HSE06 against r²SCAN+rVV10": {"on_each_member's_sign": {"agree": 5, "disagree": 0}, "on_each_pair's_order": {"agree": 9, "disagree": 0, "too_close_to_tell": 1}, "mean_difference": -2.2, "mean_absolute_difference_as_percent_of_the_mean_size": 0.7, "mean_absolute_difference_in_changes_between_members_as_percent_of_their_mean_size": 2.0}}}]}